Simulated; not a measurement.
{"formula": "Sr6NiCu", "space_group": "P-31c", "property": "Bader charges", "method": {"name": "r²SCAN, with Bader's analysis of the density", "program": "our DFT code", "known_error": "In our tests on over 100 crystals, our DFT code's and VASP's mean charges of an element differed by 0.01 e in the median, and by about 0.3 e at most, in perchlorates, where our DFT code's match a calculation with all the electrons."}, "notes": ["A Bader charge is not an oxidation state: in a salt it's usually smaller, and in an alloy it also counts how the atoms share the space.", "Our own script averages the atoms' charges, and gives any maximum of the density on a bond between two like atoms of a non-metal or metalloid to those atoms.", "Electrons between the atoms, as in an electride, count as an atom's unless the density has a maximum there.", "The remaining notes are on the crystal's structure and ground state.", "r²SCAN can give a metal moments that are too large, or that the real one lacks, and can choose the wrong order."], "caution": "The crystal's structure or ground state is in some doubt; see the notes after the results.", "structure": {"cell": {"a": 7.446, "c": 14.307}, "sites": [["Sr", "12i", 0.0053, 0.3266, 0.1218], ["Ni", "2b", 0, 0, 0], ["Cu", "2c", "1/3", "2/3", 0.25]], "relaxed_in": "r²SCAN", "starting_structure": "a calculated one from the Alexandria database"}, "values": {"mean_charges_e": {"Sr": 0.87, "Ni": -2.82, "Cu": -2.38}, "mean_basin_volumes_Å3": {"Sr": 36.3, "Ni": 64.2, "Cu": 61.6}}, "ground_state": {"method": "r²SCAN", "program": "our DFT code", "energy_above_hull_meV_per_atom": null, "magnetic_order": "antiferromagnetic", "kind_of_order_is_decided_in_this_method": false}, "notes_on_the_results": {"notes": ["The remaining notes are on the crystal's structure and ground state.", "The magnetic order is undecided, since the lowest states are too close to rank with confidence."]}, "run_times": {"this_property": ["Our DFT code, r²SCAN single point with Bader charges (32 atoms, 98 k-points, spin-polarised): 23 min on 16 vCPUs (Intel Xeon)."]}}